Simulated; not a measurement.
{"formula": "La2RuIr3Sb4", "space_group": "P-4m2", "property": "Mössbauer parameters", "of": {"nucleus": "121Sb"}, "method": {"name": "r²SCAN", "program": "dft", "known_error": "In our tests its isomer shifts missed 16 measured ones by 0.5 mm/s on average, and its quadrupole couplings missed 83 measured ones of various elements, three of them Sb's, by 10% in the median."}, "notes": ["The parameters are for atoms at rest. Velocities are for the γ ray of 37.13 keV. The coupling is eQVzz, for the ground level's tabulated quadrupole moment Q of −543 mb (Stone, IAEA, INDC(NDS)-0833, 2021). A site's number counts its element's sites in the structure's order.", "The isomer shift is against InSb, from the density at the nucleus by a straight line that is fitted to the measured shifts of 16 sites. In our tests that line put InSb itself at +0.47 mm/s, and not at zero. How well it ranks similar crystals hasn't been tested.", "Spin–orbit coupling is left out, which can move the gradients at and beside Ir and Sb. In our tests it moved some heavy elements' by next to nothing, and Bi's in Bi₂Se₃ by over half."], "values": {"sites": {"Sb1": {"isomer_shift_mm_per_s": 2.01, "quadrupole_coupling_mm_per_s": 5.07, "Vzz_1e21_V_per_m2": -11.6, "asymmetry": 0, "Vzz_axis": "along c"}, "Sb2": {"isomer_shift_mm_per_s": 2.01, "quadrupole_coupling_mm_per_s": 5.06, "Vzz_1e21_V_per_m2": -11.5, "asymmetry": 0, "Vzz_axis": "along c"}, "Sb3": {"isomer_shift_mm_per_s": 2.55, "quadrupole_coupling_mm_per_s": -2.2, "Vzz_1e21_V_per_m2": 5.02, "asymmetry": 0.56, "Vzz_axis": "at right angles to c"}}, "mean_isomer_shift_mm_per_s": 2.28}, "structure": {"cell": {"a": 4.536, "c": 10.581}, "sites": [["La", "2g", 0, 0.5, 0.2491], ["Ru", "1a", 0, 0, 0], ["Ir", "1b", 0.5, 0.5, 0], ["Ir", "2g", 0, 0.5, 0.6229], ["Sb", "1c", 0.5, 0.5, 0.5], ["Sb", "1d", 0, 0, 0.5], ["Sb", "2g", 0, 0.5, 0.869]], "relaxed_in": "r²SCAN", "starting_structure": "a calculated one from the Alexandria database"}, "ground_state": {"method": "r²SCAN", "program": "dft", "energy_above_hull_meV_per_atom": 23, "magnetic_order": "none"}, "notes_on_the_results": {"notes": ["By Löwdin's projections, Sb1's valence shell holds 1.52 s and 3.34 p electrons, of which the p orbital along the axis of Vzz holds 1.22 electrons, and the two across it 1.06 each on average; Sb2's valence shell holds 1.52 s and 3.34 p electrons, of which the p orbital along the axis of Vzz holds 1.22 electrons, and the two across it 1.06 each on average; Sb3's valence shell holds 1.49 s and 3.41 p electrons, of which the p orbital along the axis of Vzz holds 1.13 electrons, and the two across it 1.14 each on average. These counts move charge from anions to cations, so they compare only between sites with like neighbours, and to about 0.03 electron. In our tests an imbalance of under 0.2 electron followed the gradient poorly. In a few test crystals an s electron was worth about −19 mm/s of shift, and a p electron +1."]}, "run_times": {"this_property": ["r²SCAN single point with electric field gradients (10 atoms, 1,800 k-points): 30 s on 16 vCPUs (AMD EPYC).", "r²SCAN single point with electric field gradients (10 atoms, 800 k-points): 48 s on 4 vCPUs (AMD EPYC).", "r²SCAN single point (10 atoms, 384 k-points): 46 s on 4 vCPUs (AMD EPYC).", "Together these used 14 vCPU-minutes."]}}